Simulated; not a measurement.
{"formula": "Cs2Pd2UTe4", "space_group": "C2/m", "property": "Bader charges", "method": {"name": "r²SCAN+rVV10, with Bader's analysis of the density", "program": "our DFT code", "known_error": "In our tests on over 100 crystals, our DFT code's and VASP's mean charges of an element differed by 0.01 e in the median, and by about 0.3 e at most, in perchlorates, where our DFT code's match a calculation with all the electrons."}, "notes": ["Sites are numbered by element in the order of the structure's list, and are given only where an element's atoms differ by 0.05 e or more.", "A Bader charge is not an oxidation state: in a salt it's usually smaller, and in an alloy it also counts how the atoms share the space.", "Our own script averages the atoms' charges, and gives any maximum of the density on a bond between two like atoms of a non-metal or metalloid to those atoms.", "Electrons between the atoms, as in an electride, count as an atom's unless the density has a maximum there.", "The values leave out spin–orbit coupling.", "The remaining notes are on the crystal's structure and ground state.", "A partly filled 5f shell has several states in r²SCAN, and a calculation can end in one that is up to 0.1 eV per atom above the lowest, with another gap and another ranking of the magnetic orders. In our tests, r²SCAN's volumes for metals with moments on uranium ran from 4% too small to 7% too large.", "DFT can miss strong correlation in the 5f bands of uranium, so the real states at the Fermi level may be quite different.", "r²SCAN+rVV10 can give a metal moments that are too large, or that the real one lacks, and can choose the wrong order."], "caution": "The crystal's structure or ground state is in some doubt; see the notes after the results.", "structure": {"cell": {"a": 15.635, "b": 4.312, "c": 9.086, "beta": 106.52}, "sites": [["Cs", "4i", 0.1368, 0, 0.5596], ["Pd", "4i", 0.322, 0, 0.0119], ["U", "2a", 0, 0, 0], ["Te", "4i", 0.1975, 0, 0.1678], ["Te", "4i", 0.484, 0, 0.2316]], "relaxed_in": "r²SCAN+rVV10", "starting_structure": "a calculated one from the Alexandria database"}, "values": {"mean_charges_e": {"Cs": 0.74, "Pd": -0.23, "U": 1.71, "Te": -0.68}, "charges_of_unlike_sites_e": {"Te1": -0.46, "Te2": -0.91}, "mean_basin_volumes_Å3": {"Cs": 37.7, "Pd": 21.6, "U": 21.9, "Te": 38.3}}, "ground_state": {"method": "r²SCAN+rVV10", "program": "our DFT code", "energy_above_hull_meV_per_atom": 28, "magnetic_order": "antiferromagnetic"}, "notes_on_the_results": {"notes": ["The remaining notes are on the crystal's structure and ground state.", "The ground state's moments on uranium are the spins alone, without the orbital moments that spin–orbit coupling brings. The real moments on uranium, and their order, may be quite different, and in many such metals they vanish."]}, "run_times": {"this_property": ["Our DFT code, r²SCAN+rVV10 single point with Bader charges (18 atoms, 180 k-points, spin-polarised): 70 s on 16 vCPUs (AMD EPYC)."]}}